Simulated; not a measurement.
{"formula": "U3O8(OH)2", "space_group": "P-1", "property": "relaxed structure and formation energy", "method": {"name": "r²SCAN", "program": "dft", "known_error": "On compounds of Pa to Cm in our tests, with or without rVV10, it missed over 50 measured formation enthalpies by 0.07 to 0.08 eV per atom and 147 volumes by 2.2% on average."}, "notes": ["A learned potential took the relaxation's first steps, and DFT finished it. No distortion of lower symmetry was looked for, except any that an order of spins or orbitals brings, so the crystal may be unstable against one.", "The values with spin–orbit coupling rest on a further run, with no atom moved. All the others leave it out. With Pa to Cm we haven't tested the coupling's effect on the formation energy against measurement, and it can differ much between functionals and between programs.", "The hull is built from a list of measured and predicted phases of these elements, in the same method. Most of those were relaxed by a learned potential and then loosely by DFT, which in a few left the potential's cell as it was.", "In our tests the cohesive energies of Th to Cm missed by up to 1 eV per atom.", "A label such as U1 counts that element's sites, in the structure's order.", "The formation energy is relative to α-U, O₂ molecules and H₂ molecules.", "The relaxed crystal is itself among the listed phases, one from the Materials Project.", "Uranium has no stable isotope, so this crystal is radioactive.", "Where empty 5f levels set the gap, that in r²SCAN can be far narrower than a hybrid functional's, and we haven't tested it against measurement.", "With spin–orbit coupling a gap in r²SCAN is usually too narrow, so it needn't be nearer the real one than the gap without."], "structure": {"cell": {"a": 5.53, "b": 5.856, "c": 7.463, "alpha": 74.6, "beta": 72.29, "gamma": 73.58}, "sites": [["U", "1a", 0, 0, 0], ["U", "2i", 0.4487, 0.5616, 0.249], ["O", "2i", 0.0994, 0.9324, 0.2277], ["O", "2i", 0.2124, 0.3776, 0.3385], ["O", "2i", 0.3033, 0.6879, 0.9585], ["O", "2i", 0.3048, 0.6795, 0.5474], ["O", "2i", 0.3084, 0.2427, 0.851], ["H", "2i", 0.116, 0.7024, 0.5918]], "relaxed_in": "r²SCAN", "before_relaxation": {"source": "a calculated one from the Materials Project", "space_group": "P-1", "cell": {"a": 5.563, "b": 5.899, "c": 7.529, "alpha": 73.77, "beta": 71.88, "gamma": 73.5}, "sites": [["U", "1a", 0, 0, 0], ["U", "2i", 0.4486, 0.5598, 0.2494], ["O", "2i", 0.1002, 0.9218, 0.2306], ["O", "2i", 0.2074, 0.3725, 0.3446], ["O", "2i", 0.3026, 0.6875, 0.9588], ["O", "2i", 0.3037, 0.6727, 0.5486], ["O", "2i", 0.308, 0.239, 0.855], ["H", "2i", 0.1134, 0.6872, 0.5942]]}}, "values": {"formation_energy_eV_per_atom": -2.8, "energy_above_hull_meV_per_atom": 0, "cohesive_energy_eV_per_atom": 6.1, "band_gap_eV": 2.36, "gap_is_direct": true, "least_direct_gap_eV": 2.36, "density_g_per_cm3": 6.72, "volume_Å3_per_atom": 14.44, "magnetic_order": "none", "formation_energy_with_spin_orbit_eV_per_atom": -2.83, "band_gap_with_spin_orbit_eV": 2.0, "least_direct_gap_with_spin_orbit_eV": 2.02, "dimensions_of_bonding": 3, "is_polar": false, "nearest_neighbours_Å": {"O–H": 0.98, "U–O": 1.79}, "neighbours": {"U1": "6 O (2 at 1.85, 2 at 2.12 and 2 at 2.35 Å, the nearest two 180° apart) [UO₆ octahedron, uneven bonds, angles 80 to 100°]", "U2": "7 O (2 at 1.79 to 1.87 and 5 at 2.28 to 2.47 Å, the nearest two 178° apart) [distorted UO₇ pentagonal bipyramid]", "O1": "2 U at 1.85 and 2.47 Å (111° apart)", "O2": "1 U at 1.79 Å", "O3": "3 U (1 at 2.12, 1 at 2.28 and 1 at 2.40 Å)", "O4": "1 H at 0.98 Å and 2 U at 2.28 and 2.34 Å (U–O–U 111°)", "O5": "2 U at 1.87 and 2.35 Å (176° apart)", "H": "1 O at 0.98 Å, facing 1 O at 1.89 Å (O–H···O 158°)"}, "shortest_distances_of_other_pairs_Å": {"U–U": 3.59}, "lowest_mixture_of_other_formulas": [{"formula": "UO3", "space_group": "I4/mmm", "share_of_atoms": 0.8, "formation_energy_eV_per_atom": -3.24, "structure_is_from": "our own calculations"}, {"formula": "H2O", "space_group": "Cmc2_1", "share_of_atoms": 0.2, "formation_energy_eV_per_atom": -1.045, "structure_is_from": "the Materials Project"}], "energy_above_that_mixture_meV_per_atom": 0}, "measured": ["Measured: volume 14.16 Å³/atom (diffraction)."], "notes_on_the_results": {"notes": ["Through its 6 O, U1 shares edges with 2 U, and corners with 4 U (U–O–U 146 to 176°). Through its 7 O, U2 shares edges with 3 U, and corners with 2 U.", "The strongest bonds, judged by their lengths, form a three-dimensional network, which would be layers without the U–O bonds of 2.35 Å or more.", "Only estimates put some other structures of this formula higher, so one may still be lower. They rest on stored DFT results in the DFT code's r²SCAN+rVV10, shifted by a fit to the scale of the DFT code's r²SCAN. Only the shift depends on structures that a learned potential relaxed. Of those with another symmetry than this one, the nearest is in space group P1, and is estimated to lie about 45 meV per atom higher.", "No moments survive from a start with parallel spins.", "The band gap is direct, at the zone-boundary point k = (0.5, 0.5, 0). Here k is in the reciprocal axes of the conventional cell."]}, "run_times": {"relaxation_and_ground_state": ["r²SCAN single point, 2 runs (15 atoms): 24 s (48 k-points, spin-polarised) and 26 s (196 k-points) on 16 vCPUs (AMD EPYC).", "r²SCAN single point (15 atoms, 32 k-points): 19 s on 4 vCPUs (AMD EPYC).", "r²SCAN relaxation (15 atoms, 48 k-points, 10 steps): 61 s on 16 vCPUs (AMD EPYC).", "r²SCAN single point with band energies (15 atoms, 48 k-points, bands at 186 k-points): 19 s on 16 vCPUs (AMD EPYC).", "r²SCAN single point with band energies, 2 runs (15 atoms, 48 k-points): 23 s (bands at 24 k-points) and 24 s (bands at 30 k-points) on 4 vCPUs (AMD EPYC).", "r²SCAN+SOC single point with band energies, 2 runs (15 atoms, 32 k-points): 65 s (bands at 13 k-points) and 5.0 min (with a search for the band edges over many further k-points) on 16 vCPUs (AMD EPYC).", "Together these used 2.3 vCPU-hours."]}}